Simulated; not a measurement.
{"formula": "Cu2ZrS3", "space_group": "C2/m", "property": "relaxed structure and formation energy", "method": {"name": "r²SCAN", "program": "dft", "known_error": "On compounds other than oxides and halides in our tests, it missed measured formation enthalpies by 0.06 eV per atom and volumes by 1.6% on average. Its competing phases and elements may have used any of our builds. Put on one zero, their energies agreed within 0.13 meV per atom in nine of ten, but about one magnetic run in fifty ended in another state."}, "notes": ["The hull is built from a list of measured and predicted phases of these elements, in the same method. Most of those were relaxed by a learned potential and then loosely by DFT, which in a few left the potential's cell as it was.", "In our tests the cohesive energies of 22 transition metals missed by 0.4 eV per atom on average, and a compound carries its elements' errors in proportion.", "A label such as Cu1 counts that element's sites, in the structure's order.", "The formation energy is relative to fcc Cu, ω-Zr (lower in r²SCAN than its usual form) and orthorhombic S₈.", "Our list of phases has no other structure of this formula, so none was compared.", "r²SCAN puts Cu's and Ag's filled d levels too high, so such a compound's gap is typically 0.6 to 1.1 eV too narrow, and can close."], "caution": "Some of these results are doubtful; see the notes after them.", "structure": {"cell": {"a": 18.427, "b": 3.754, "c": 6.569, "beta": 95.94}, "sites": [["Cu", "4i", 0.043, 0, 0.1742], ["Cu", "4i", 0.2959, 0, 0.5403], ["Zr", "4i", 0.3507, 0, 0.9608], ["S", "4i", 0.0841, 0, 0.8429], ["S", "4i", 0.2429, 0, 0.2193], ["S", "4i", 0.4158, 0, 0.6529]], "relaxed_in": "r²SCAN", "before_relaxation": {"source": "a calculated one from the Alexandria database", "space_group": "C2/m", "cell": {"a": 18.524, "b": 3.766, "c": 6.664, "beta": 96.33}, "sites": [["Cu", "4i", 0.0434, 0, 0.1719], ["Cu", "4i", 0.2971, 0, 0.5357], ["Zr", "4i", 0.3503, 0, 0.9564], ["S", "4i", 0.0844, 0, 0.8452], ["S", "4i", 0.2437, 0, 0.2173], ["S", "4i", 0.4162, 0, 0.6527]]}}, "values": {"formation_energy_eV_per_atom": -1.032, "energy_above_hull_meV_per_atom": 0, "cohesive_energy_eV_per_atom": 4.76, "band_gap_eV": 0.7, "gap_is_direct": false, "least_direct_gap_eV": 0.71, "density_g_per_cm3": 4.62, "volume_Å3_per_atom": 18.83, "magnetic_order": "none", "dimensions_of_bonding": 3, "is_polar": false, "nearest_neighbours_Å": {"Cu–S": 2.23, "Zr–S": 2.46}, "neighbours": {"Cu1": "4 S (2 at 2.28, 1 at 2.33 and 1 at 2.38 Å), 1 Cu at 2.64 Å and 2 Zr at 2.92 Å [CuS₄ tetrahedron]", "Cu2": "4 S (1 at 2.23, 1 at 2.26 and 2 at 2.60 Å, the nearest two 129° apart), 2 Cu at 2.55 Å and 1 Zr at 2.84 Å [CuS₄ tetrahedron, uneven bonds, angles 92 to 129°]", "Zr": "6 S at 2.46 to 2.74 Å, 3 Cu (1 at 2.84 and 2 at 2.92 Å) and 2 Zr at 3.75 Å [ZrS₆ octahedron, uneven bonds, angles 79 to 100°]", "S1": "2 Cu at 2.33 and 2.38 Å and 2 Zr at 2.51 Å", "S2": "3 Cu (1 at 2.23 and 2 at 2.60 Å) and 3 Zr (2 at 2.73 and 1 at 2.74 Å)", "S3": "3 Cu (1 at 2.26 and 2 at 2.28 Å) and 1 Zr at 2.46 Å"}, "lowest_mixture_of_other_formulas": [{"formula": "Cu4Zr7S16", "space_group": "R3m", "share_of_atoms": 0.643, "formation_energy_eV_per_atom": -1.464, "structure_is_by_analogy": true}, {"formula": "Cu3S2", "space_group": "P-42_1m", "share_of_atoms": 0.298, "formation_energy_eV_per_atom": -0.267, "structure_is_by_analogy": true}, {"formula": "Cu", "share_of_atoms": 0.059}], "energy_above_that_mixture_meV_per_atom": -12}, "notes_on_the_results": {"notes": ["A learned potential took the relaxation's first steps, and DFT finished it. Its relaxation looked for no distortion of lower symmetry, except any that an order of spins or orbitals brings. A separate calculation of its harmonic phonons, in the same method, gave an imaginary mode. That may mean that the crystal would distort at 0 K. These values are for the structure as given.", "With a gap as narrow as this crystal's, r²SCAN can put the wrong valley lowest, as it does in Ge.", "Through its 4 S, Cu1 shares edges with 1 Cu and 2 Zr, and corners with 4 Cu (Cu–S–Cu 111 to 115°) and 2 Zr. Through its 4 S, Cu2 shares a face with 1 Zr, edges with 2 Cu, and corners with 4 Cu (Cu–S–Cu 92 to 115°) and 7 Zr. Through its 6 S, Zr shares a face with 1 Cu, edges with 2 Cu and 4 Zr, and corners with 9 Cu.", "The relaxed crystal is itself among the listed phases, one built by analogy with a form of Cu₂ZrTe₃.", "No moments survive from a start with parallel spins.", "The band gap is indirect, from the zone-boundary point k = (1, 0, 0) to the zone-boundary point k = (0, 0, 0.5). The least direct gap lies at the zone-boundary point k = (0, 0, 0.5). Here k is in the reciprocal axes of the conventional cell."]}, "run_times": {"relaxation_and_ground_state": ["The learned potential PET-MAD, first guess at the structure, which DFT may not use (12 atoms): 10 s on 4 vCPUs (Intel Xeon).", "r²SCAN single point, 3 runs (12 atoms): from 14 s (48 k-points, spin-polarised) to 26 s (200 k-points) on 4 vCPUs (AMD EPYC), summing to 60 s.", "r²SCAN relaxation (12 atoms, 96 k-points, 6 steps): 15 s on 16 vCPUs (AMD EPYC).", "r²SCAN single point with band energies (12 atoms, 135 k-points, bands at 181 k-points): 19 s on 16 vCPUs (AMD EPYC).", "r²SCAN single point with band energies (12 atoms, 135 k-points, bands at 21 k-points): 15 s on 4 vCPUs (AMD EPYC).", "Together these used 15 vCPU-minutes."]}}